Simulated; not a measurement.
{"formula": "BaMoO4", "space_group": "I4_1/a", "property": "the optical frequencies, with the atoms that move in each", "method": {"name": "lattice dynamics at Γ, starting from the crystal as relaxed in HSE06+D3", "program": "our DFT code", "run_in": "HSE06+D3", "as_run": ["Our DFT code calculated the vibrations at Γ by perturbation theory in HSE06+D3, for the relaxed crystal. The force constants come from a coarser k-mesh than usual, and are corrected by the change that r²SCAN shows between the two."], "in_general": "The harmonic frequencies at the zone centre of the primitive cell are calculated in the ground state's own method and magnetic order, for a metal or an insulator. They leave out the longitudinal shift, anharmonicity and the rest of the zone, so they can't show that a crystal is stable. Against 15 or more crystals' measurements, r²SCAN's and HSE06's highest frequency was typically 2 or 3% off, more if soft. Our DFT code gives the force constants, or VASP the forces on displaced atoms, from which our own scripts take them. The scripts impose the crystal's symmetry and the acoustic sum rule, and find the modes."}, "notes": ["Our DFT code calculated the vibrations at Γ by perturbation theory in HSE06+D3, for the relaxed crystal. The force constants come from a coarser k-mesh than usual, and are corrected by the change that r²SCAN shows between the two."], "structure": {"origin_choice": 2, "cell": {"a": 5.566, "c": 12.615}, "sites": [["Ba", "4a", 0, 0.25, 0.125], ["Mo", "4b", 0, 0.25, 0.625], ["O", "16f", 0.1214, 0.0178, 0.7026]], "relaxed_in": "HSE06+D3", "starting_structure": "a measured one from the Crystallography Open Database"}, "values": {"lowest_optical_vibration_at_Γ_in_cm⁻¹": 81, "highest_vibration_at_Γ_without_the_longitudinal_shift_in_cm⁻¹": 946}, "notes_on_the_results": {"notes": ["Optical vibrations at Γ in cm⁻¹, each with the element that has the largest share of its kinetic energy: 81 (52% Mo), 82 (×2, 69% Ba), 103 (×2, 65% O), 116 (×2, 40% Mo), 130 (53% Ba), 139 (73% Ba), 147 (×2, 54% O), 155 (100% O), 201 (×2, 83% O), 210 (100% O), 288 (85% O), 325 (×2, 82% O), 330 (100% O), 333 (100% O), 361 (92% O), 371 (×2, 89% O), 384 (97% O), 387 (100% O), 822 (×2, 78% O), 825 (81% O), 837 (×2, 78% O), 868 (78% O), 944 (100% O), 946 (100% O). In a polar crystal these are the transverse frequencies.", "Each element's frequency in cm⁻¹, if one of its atoms moved in every primitive cell, all in step, with the other atoms held, as a root mean square over sites and directions: Ba 104, Mo 419 and O 515. The root mean square of all the frequencies at Γ, with the three acoustic ones as zero, is 456 cm⁻¹."]}, "run_times": {"this_calculation": ["Our DFT code, HSE06+D3 DFPT Γ-point phonons with their ground state (12 atoms, 3×3×3 k-mesh): 3.7 min on 16 vCPUs (Intel Xeon).", "Our DFT code, r²SCAN DFPT Γ-point phonons with their ground state, 2 runs (12 atoms): 79 s (3×3×3 k-mesh) and 5.0 min (4×4×4 k-mesh) on 16 vCPUs (Intel Xeon).", "Together these used 2.7 vCPU-hours."]}}